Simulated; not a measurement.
{"material": "amorphous B₅₇Si₄₃ at 2.421 g/cm³", "family": "covalent amorphous films", "design": {"base": "Si", "second": "B", "second_percent": 57, "third": null, "third_percent": 0, "fourth": null, "fourth_percent": 0, "packing": 102}, "nominal_atomic_percent": {"B": 57.0, "Si": 43.0}, "method": "One cell of this glass, which learned potentials quenched from the melt and DFT then relaxed. One cell's values scatter about the glass's. Springs hindered gas molecules from forming while it was hot, and where there is Si they also hinder any O from bonding to C or H. The density is an input. So fast a quench leaves far more dangling bonds than a real film has, and the composition may really crystallise or unmix. VASP then calculated the cells in r²SCAN+rVV10 at one k-point, without spin. A cell counts as relaxed if no force is over 0.15 eV/Å. A learned potential proposes how the ions follow a strain or a field, and directions in which it slides are pinned. That can leave one cell's modulus a fifth too high. The moduli are Voigt's averages, an upper bound. Neighbours are counted within 0.4 Å of the sum of their covalent radii but not across four-membered rings, and their means are over the atoms other than hydrogen. The mean bond length averages each kind of bond's median, and leaves out bonds to hydrogen. The formation energy is from the elements' crystals and molecules, whose runs had their own cutoff and k-meshes, with no correction. The electrons' responses are plain r²SCAN's. The spectrum is of independent electrons on a finer mesh, with the empty bands raised by HSE06's shift. The index is at 633 nm, from ε∞ in a finite field, with that spectrum's dispersion. A defect's absorption can pull a cell's index below √ε∞.", "check_against_measurements": {"summary": "Against measurements on deposited films, at their measured densities, this method's mean error, and its root-mean-square error in a change, were: Young's modulus 15% high and 31% (9 cases, and 4 with no value); index 31% high and 76% (10 cases, and 7 with no value); dielectric constant κ 4% low and 23% (13 cases, and 1 with no value). Over amorphous materials of all sorts, they were 1% high and 2% for 50 bond lengths, and 1% high and 13% for 53 coordination numbers. The index did no better than predicting no change. No formation energy or thermal conductivity was compared.", "properties": {"Young's modulus": {"bar": "missed, with an error in a change of 31%, against a bar of 22% and 143% for predicting no change", "least_change_taken_as_resolved": "37%"}, "dielectric constant κ": {"bar": "missed, with an error in a change of 23%, against a bar of 15% and 40% for predicting no change", "least_change_taken_as_resolved": "27%"}, "mean bond length": {"bar": "missed, with an error in a change of 2.7% among films, against a bar of 2% and 22% for predicting no change", "least_change_taken_as_resolved": "4%"}, "mean coordination number": {"bar": "missed, with an error in a change of 13% (15% among films), against a bar of 10% and 69% for predicting no change", "least_change_taken_as_resolved": "17%"}}, "failed": {"refractive index": "an error in a change of 76%, against a bar of 3.5% and 18% for predicting no change"}}, "atoms_in_the_cell": {"B": 56, "Si": 42}, "density_g_per_cm3": 2.421, "youngs_modulus_gpa": 191.498, "mean_coordination": 5.102, "mean_bond_length_angstrom": 1.983, "formation_energy_ev_per_atom": 0.25, "pressure_gpa": -0.079, "bulk_modulus_gpa": 120.23, "shear_modulus_gpa": 77.558, "failures": [], "structure_from_the_learned_potential": {"cubic_cell_side_angstrom": 10.698, "positions_angstrom": {"B": [[8.628, 4.069, 4.794], [3.068, 0.542, 10.217], [3.866, 0.159, 4.531], [5.02, 7.52, 0.284], [7.705, 1.543, 0.243], [0.854, 9.63, 5.224], [3.006, 2.257, 10.662], [10.138, 3.835, 3.865], [6.04, 1.08, 7.076], [8.682, 5.661, 5.559], [9.79, 8.529, 7.375], [1.0, 0.715, 5.626], [9.713, 5.505, 7.059], [8.342, 2.316, 9.469], [1.605, 4.069, 7.276], [3.674, 8.506, 0.4], [10.0, 4.192, 0.175], [10.446, 10.136, 7.989], [8.634, 9.868, 7.279], [9.293, 0.73, 7.097], [0.039, 4.003, 6.645], [0.281, 1.027, 7.214], [8.703, 8.781, 5.941], [7.835, 5.995, 1.099], [10.379, 8.295, 5.677], [2.536, 5.679, 9.83], [4.787, 7.231, 8.195], [5.215, 9.167, 10.423], [5.92, 7.721, 9.514], [9.006, 1.613, 1.442], [8.784, 10.688, 5.556], [5.052, 8.981, 8.588], [8.925, 4.012, 6.552], [5.093, 0.084, 5.767], [9.635, 9.409, 4.559], [10.429, 2.508, 0.648], [1.364, 10.388, 7.024], [7.518, 2.796, 1.473], [2.649, 1.769, 9.098], [5.012, 10.327, 7.378], [3.205, 6.598, 8.502], [10.1, 1.434, 5.732], [10.398, 0.231, 4.552], [10.044, 2.867, 9.7], [9.541, 5.42, 4.03], [2.057, 5.379, 8.22], [8.184, 4.399, 0.731], [0.742, 8.829, 6.923], [3.489, 7.103, 10.111], [9.955, 3.064, 5.432], [7.249, 3.204, 10.493], [3.705, 9.614, 9.807], [8.663, 3.982, 9.794], [9.444, 1.372, 10.45], [0.758, 5.538, 6.964], [2.958, 0.983, 1.16]], "Si": [[2.321, 8.657, 1.9], [8.658, 9.122, 0.359], [5.269, 4.511, 5.958], [6.004, 6.583, 1.714], [7.8, 7.15, 10.129], [3.205, 7.13, 5.007], [0.869, 2.513, 8.394], [4.567, 2.219, 8.005], [8.774, 8.778, 2.75], [6.885, 10.203, 8.299], [6.792, 3.256, 4.644], [4.297, 1.096, 2.679], [5.495, 3.694, 9.621], [2.575, 1.75, 4.885], [2.604, 9.264, 4.196], [10.065, 0.3, 2.579], [6.803, 10.458, 10.608], [3.296, 3.369, 6.392], [1.997, 7.226, 7.026], [7.012, 0.949, 5.166], [4.499, 4.85, 2.156], [7.927, 2.105, 7.558], [3.585, 4.229, 0.102], [5.694, 10.241, 3.798], [1.544, 2.391, 1.43], [10.351, 10.345, 10.014], [1.447, 3.412, 3.54], [9.327, 6.569, 2.41], [7.42, 7.294, 5.445], [0.977, 6.74, 1.877], [5.795, 2.948, 2.606], [1.189, 10.46, 1.101], [10.658, 6.396, 5.314], [3.072, 10.654, 8.165], [9.394, 3.472, 2.105], [9.793, 6.949, 8.7], [0.544, 5.817, 10.415], [5.875, 5.464, 8.124], [2.536, 5.508, 3.315], [8.168, 5.207, 8.367], [5.25, 6.897, 6.162], [6.604, 8.117, 3.378]]}}, "structure_relaxed_by_dft": {"cubic_cell_side_angstrom": 10.698, "positions_angstrom": {"B": [[8.62, 4.057, 4.784], [3.0, 0.454, 10.179], [3.868, 0.122, 4.505], [5.073, 7.583, 0.321], [7.742, 1.529, 0.254], [0.849, 9.623, 5.232], [3.03, 2.192, 10.593], [10.132, 3.881, 3.862], [6.067, 1.08, 7.035], [8.653, 5.664, 5.551], [9.754, 8.537, 7.342], [1.028, 0.722, 5.636], [9.674, 5.495, 7.056], [8.353, 2.311, 9.472], [1.637, 4.071, 7.327], [3.75, 8.545, 0.471], [10.005, 4.194, 0.18], [10.452, 10.135, 7.948], [8.642, 9.924, 7.24], [9.29, 0.767, 7.046], [0.028, 4.027, 6.728], [0.296, 1.036, 7.18], [8.699, 8.735, 5.952], [7.825, 5.988, 1.112], [10.357, 8.267, 5.669], [2.546, 5.741, 9.849], [4.822, 7.157, 8.286], [5.251, 9.233, 10.431], [5.948, 7.735, 9.548], [9.041, 1.598, 1.456], [8.785, 10.681, 5.527], [5.087, 8.956, 8.606], [8.936, 3.98, 6.539], [5.063, 0.082, 5.751], [9.633, 9.427, 4.567], [10.483, 2.526, 0.646], [1.359, 10.354, 7.022], [7.523, 2.784, 1.5], [2.576, 1.695, 9.088], [4.979, 10.293, 7.36], [3.151, 6.618, 8.511], [10.177, 1.462, 5.713], [10.39, 0.228, 4.545], [10.045, 2.874, 9.707], [9.468, 5.436, 4.001], [1.948, 5.384, 8.296], [8.18, 4.399, 0.756], [0.729, 8.816, 6.923], [3.577, 7.464, 9.854], [10.0, 3.076, 5.395], [7.244, 3.182, 10.521], [3.691, 9.457, 9.73], [8.665, 3.979, 9.816], [9.485, 1.366, 10.444], [0.765, 5.535, 6.922], [2.944, 0.945, 1.135]], "Si": [[2.318, 8.655, 1.889], [8.693, 9.122, 0.305], [5.288, 4.507, 6.043], [5.988, 6.567, 1.753], [7.781, 7.146, 10.155], [3.189, 7.156, 5.035], [0.847, 2.505, 8.382], [4.657, 2.198, 7.984], [8.761, 8.799, 2.704], [6.886, 10.234, 8.245], [6.776, 3.262, 4.656], [4.314, 1.048, 2.655], [5.449, 3.617, 9.692], [2.622, 1.73, 4.911], [2.585, 9.243, 4.174], [10.069, 0.271, 2.584], [6.84, 10.483, 10.57], [3.322, 3.339, 6.439], [1.962, 7.237, 7.057], [7.021, 0.948, 5.137], [4.465, 4.85, 2.199], [7.933, 2.144, 7.543], [3.492, 4.245, 0.163], [5.729, 10.232, 3.79], [1.641, 2.489, 1.401], [10.4, 10.334, 9.992], [1.5, 3.394, 3.602], [9.314, 6.584, 2.374], [7.374, 7.283, 5.49], [1.008, 6.727, 1.821], [5.776, 2.932, 2.626], [1.194, 10.458, 1.119], [10.624, 6.371, 5.302], [3.078, 10.654, 8.114], [9.413, 3.461, 2.097], [9.718, 7.008, 8.698], [0.496, 5.818, 10.334], [5.847, 5.386, 8.224], [2.495, 5.522, 3.37], [8.145, 5.255, 8.443], [5.182, 6.937, 6.234], [6.591, 8.091, 3.412]]}}, "run_times": ["melt and quenches on learned NEPs in LAMMPS, and an anneal on PET-MAD-S 1.6, 6 runs (98 to 102 atoms): 4,751 to 5,725 s each on 4 vCPUs (AMD EPYC).", "r²SCAN+rVV10 relaxation in VASP, 6 runs (98 to 102 atoms): 292 to 732 s each on 16 vCPUs (AMD EPYC, Intel Xeon).", "r²SCAN response to a field in VASP, with no result, 3 runs: 25 to 36 s each on 16 vCPUs (AMD EPYC, Intel Xeon).", "r²SCAN+rVV10 elastic constants in VASP, 6 runs (98 to 102 atoms): 458 to 755 s each on 16 vCPUs (AMD EPYC, Intel Xeon).", "HSE06 levels in VASP, 4 runs (98 to 102 atoms): 42 to 210 s each on 16 vCPUs (AMD EPYC, Intel Xeon).", "r²SCAN optical spectrum in VASP, 4 runs (98 to 102 atoms): 178 to 217 s each on 16 vCPUs (AMD EPYC, Intel Xeon).", "r²SCAN response to a field in VASP (102 atoms): 1,273 s on 16 vCPUs (AMD EPYC).", "r²SCAN+rVV10 force constants in VASP (102 atoms): 732 s on 16 vCPUs (AMD EPYC)."]}